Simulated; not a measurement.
{"formula": "CaZrGe2O7", "space_group": "C2", "property": "electric field gradients and quadrupole couplings", "method": {"name": "r²SCAN", "program": "dft", "known_error": "In our tests on 74 crystals, 83 quadrupole couplings of various elements lay typically 10% from the measured ones, and within 25% four times in five, though small ones can be far off."}, "notes": ["The gradients are for atoms at rest. Vzz is the tensor's principal value of largest size. A coupling is the size of eQVzz/h, for the isotope's tabulated quadrupole moment Q (Stone, IAEA, INDC(NDS)-0833, 2021). A site's number counts its element's sites in the structure's order.", "The remaining notes are on the crystal's structure and ground state.", "The gap in r²SCAN is typically 20 to 30% too narrow, by our tests."], "structure": {"cell": {"a": 7.001, "b": 8.818, "c": 4.885, "beta": 101.56}, "sites": [["Ca", "2a", 0, 0, 0], ["Zr", "2a", 0, 0.6059, 0], ["Ge", "4c", 0.22, 0.283, 0.4196], ["O", "2b", 0, 0.2141, 0.5], ["O", "4c", 0.1106, 0.7922, 0.2686], ["O", "4c", 0.1903, 0.452, 0.2293], ["O", "4c", 0.2313, 0.6352, 0.7955]], "relaxed_in": "r²SCAN", "starting_structure": "a calculated one from the Open Quantum Materials Database"}, "values": {"sites": {"Ca": {"Vzz_1e21_V_per_m2": 5.33, "asymmetry": 0.58, "isotope": "43Ca", "quadrupole_coupling_size_MHz": 5.26, "highest_NQR_line_MHz": 1.09}, "Zr": {"Vzz_1e21_V_per_m2": -6.18, "asymmetry": 0.73, "isotope": "91Zr", "quadrupole_coupling_size_MHz": 26.3, "highest_NQR_line_MHz": 7.28}, "Ge": {"Vzz_1e21_V_per_m2": 5.18, "asymmetry": 0.69, "isotope": "73Ge", "quadrupole_coupling_size_MHz": 24.5, "highest_NQR_line_MHz": 3.93}, "O1": {"Vzz_1e21_V_per_m2": 11.1, "asymmetry": 0.47, "Vzz_axis": "at 20° to its shortest bond (to Ge)", "isotope": "17O", "quadrupole_coupling_size_MHz": 6.85, "highest_NQR_line_MHz": 1.98}, "O2": {"Vzz_1e21_V_per_m2": 9.6, "asymmetry": 0.33, "Vzz_axis": "towards a neighbouring Ge", "isotope": "17O", "quadrupole_coupling_size_MHz": 5.94, "highest_NQR_line_MHz": 1.75}, "O3": {"Vzz_1e21_V_per_m2": 9.15, "asymmetry": 0.16, "Vzz_axis": "towards a neighbouring Ge", "isotope": "17O", "quadrupole_coupling_size_MHz": 5.67, "highest_NQR_line_MHz": 1.69}, "O4": {"Vzz_1e21_V_per_m2": 8.29, "asymmetry": 0.06, "Vzz_axis": "towards a neighbouring Ge", "isotope": "17O", "quadrupole_coupling_size_MHz": 5.13, "highest_NQR_line_MHz": 1.54}}}, "ground_state": {"method": "r²SCAN", "program": "dft", "energy_above_hull_meV_per_atom": 5, "magnetic_order": "none"}, "notes_on_the_results": {"notes": ["By Löwdin's projections, O1's p orbital along the axis of Vzz holds 1.51 electrons, and the two across it 1.80 each on average; O2's p orbital along the axis of Vzz holds 1.54 electrons, and the two across it 1.77 each on average; O3's p orbital along the axis of Vzz holds 1.53 electrons, and the two across it 1.77 each on average. These counts move charge from anions to cations, so they compare only between sites with like neighbours, and to about 0.03 electron. In our tests such counts followed large changes of a gradient, but not always those of about 10%."]}, "run_times": {"this_property": ["r²SCAN single point with electric field gradients (11 atoms, 288 k-points): 21 s on 4 vCPUs (AMD EPYC).", "r²SCAN single point (11 atoms, 288 k-points): 31 s on 4 vCPUs (AMD EPYC).", "Together these used 3.5 vCPU-minutes."]}}